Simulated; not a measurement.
{"formula": "CsTi3Bi5", "space_group": "P6/mmm", "property": "the elastic constants, and the bulk, shear and Young's moduli, in HSE06+D3", "method": {"name": "small strains in HSE06, starting from the crystal as relaxed in HSE06+D3", "program": "dft", "run_in": "HSE06+D3", "in_general": "The crystal is relaxed in HSE06, with D3 dispersion if its ground state is in HSE06+D3 or has layers, chains or molecules, and strained slightly along each independent direction, in its magnetic order. Each cell's atoms are relaxed on a coarse k-mesh, and r²SCAN's change of stress on a fine one corrects for that, except in magnetic, correlated or nearly gapless insulators. The moduli are Hill's means at 0 K. The DFT code relaxes the crystal and each strained cell's atoms, and gives the stresses. Our own scripts combine them and fit the constants.", "caveats": ["Those differ slightly, which adds to the error of any difference between the runs, and can by itself fail a check."]}, "caution": "Some of these results are doubtful; see the notes after them.", "values": {"bulk_modulus_in_HSE06+D3_in_GPa": null, "shear_modulus_in_HSE06+D3_in_GPa": null, "Young's_modulus_in_HSE06+D3_in_GPa": null}, "structure": {"cell": {"a": 5.668, "c": 8.954}, "sites": [["Cs", "1a", 0, 0, 0], ["Ti", "3g", 0.5, 0, 0.5], ["Bi", "1b", 0, 0, 0.5], ["Bi", "4h", "1/3", "2/3", 0.2309]], "relaxed_in": "HSE06+D3", "starting_structure": "a calculated one from the Open Quantum Materials Database"}, "notes_on_the_results": {"notes": ["There are no reliable elastic constants in HSE06+D3. A strained cell lies 2.0 meV per atom lower than it would if its stress were linear in the strain, so the stresses give no reliable elastic constants. That can happen where a strain lets an open shell's orbitals or spins settle into another state, or where the crystal is near an instability.", "A linear fit to the stresses all the same gives, in GPa, C₁₁ = 119, C₁₂ = 45.4, C₁₃ = 17.8, C₃₃ = 43.7, C₄₄ = 15.7 (atoms relaxed under strains of about 2%, x along a and y in the plane of a and b). Hill's mean of those gives a bulk modulus of 42.8 GPa and a shear modulus of 24.6 GPa. These numbers may be far off, and don't count as results."]}, "run_times": {"this_calculation": ["r²SCAN+rVV10 relaxation in a fixed cell for the elastic constants, 10 runs (9 atoms, 700 k-points, spin-polarised): from 49 s (3 steps) to 8.2 min (4 steps) on 16 vCPUs, summing to 29 min.", "HSE06+D3 relaxation in a fixed cell for the elastic constants, 8 runs (9 atoms, 32 k-points, spin-polarised): from 92 s to 19 min (both of those: 4 steps) on 16 vCPUs, summing to 50 min.", "r²SCAN+rVV10 single point for the elastic constants, 13 runs (9 atoms): from 13 s (32 k-points) to 33 s (48 k-points, spin-polarised) on 4 vCPUs (Intel Xeon), summing to 5.0 min.", "r²SCAN+rVV10 single point for the elastic constants, 6 runs (9 atoms, 700 k-points): from 8 s to 2.8 min (spin-polarised) on 16 vCPUs, summing to 10 min.", "r²SCAN+rVV10 single point for the elastic constants (9 atoms, 700 k-points): 49 s on 4 vCPUs (Intel Xeon).", "HSE06+D3 single point for the elastic constants, 4 runs (9 atoms, 48 k-points): from 44 s to 13 min (spin-polarised) on 16 vCPUs, summing to 18 min.", "Together these used 29 vCPU-hours."]}}